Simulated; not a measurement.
{"formula": "EuTiSiO5", "space_group": "C2/c", "property": "refractive index and optical absorption", "method": {"name": "r²SCAN by independent particles, moved to HSE06's gap, without excitons, local fields, phonons or spin–orbit coupling", "program": "dft"}, "notes": ["The remaining notes are on the crystal's structure and ground state.", "r²SCAN can make the volume of a compound of divalent Eu 5% too small.", "r²SCAN puts europium's filled 4f states too high, so the real gap may be much wider than r²SCAN's.", "r²SCAN can choose the wrong magnetic order, or give one to a crystal that really has none."], "caution": "Some of these results are doubtful; see the notes after them.", "structure": {"cell": {"a": 6.658, "b": 8.908, "c": 7.076, "beta": 113.39}, "sites": [["Eu", "4e", 0, 0.332, 0.25], ["Ti", "4a", 0, 0, 0], ["Si", "4e", 0, 0.6832, 0.25], ["O", "4e", 0, 0.0669, 0.25], ["O", "8f", 0.0982, 0.2122, 0.6159], ["O", "8f", 0.1846, 0.4289, 0.9095]], "relaxed_in": "r²SCAN", "starting_structure": "a guess, made by putting other elements into another crystal's structure, and relaxing or resizing it with learned potentials"}, "values": {"refractive_index_at_589_nm": null, "onset_of_direct_absorption_at_1_per_μm_eV": null}, "ground_state": {"method": "r²SCAN", "program": "dft", "energy_above_hull_meV_per_atom": 0, "magnetic_order": "ferromagnetic"}, "notes_on_the_results": {"notes": ["The unshifted direct gap is under 0.15 eV. The dipoles grow as one over that gap, and a shift doesn't shrink them, so the absorption near the edge can be far too high. So none of the figures in these notes is given as a value.", "Optical spectrum by independent particles, in the DFT code with r²SCAN, without excitons, local fields, phonons or spin–orbit coupling. Every transition is moved up by 0.57 eV, which makes the least direct gap 0.70 eV, as in HSE06. The band gap in HSE06 is 0.67 eV, and without phonons nothing is absorbed between the two.", "The transition across r²SCAN's least direct gap, at Γ, is forbidden or nearly so: its Kane energy 2|p|²/m is under 0.01 eV. No transition at that point up to 3.0 eV higher has a mean Kane energy of 1 eV. But absorption is strong just above that gap, from transitions at other k-points, so this one doesn't describe the edge, which is given no Kane energy.", "Averaged over polarisations, absorption reaches 1 per μm (10⁴ cm⁻¹) at 0.70 eV, which is 0.03 eV above the band gap of 0.67 eV, and 10 per μm at 0.79 eV. At 589 nm (2.10 eV) it is 2.1 per μm.", "The polarisations' onsets lie close together: their spread, from where one reaches 1 per μm to where all do, is 0.07 eV.", "Up to 8 eV, the mean ε₂, smoothed by 0.1 eV, has peaks of 18 at 0.9 eV and 4.6 at 5.2 eV.", "With the ions held, the mean permittivity is 9.61 in the static limit, for a long-wave index of 3.10 and a birefringence of 1.099. At 589 nm the mean refractive index is 1.42 (1.09 nearly perpendicular to the bc plane, 1.25 along b and 1.81 at 7° from c), with a birefringence of 0.718. That photon's energy lies above the direct gap, so the index there is the real part of a complex one, and can change fast with the wavelength. The mean index rises by 0.3118 from 656 to 486 nm, for an Abbe number of 1.4, which doesn't count, since the crystal absorbs at or near those wavelengths.", "Sunlight (AM1.5G) offers 61.1 mA/cm² above the band gap of 0.67 eV, of which a film 500 nm thick on a mirror, with no reflection at its front, absorbs 54.4. With only the radiative loss of a perfect absorber with that gap, the film's efficiency would be 19.9%.", "The shift exceeds the gap that it corrects, so the strength of the absorption near the edge is uncertain. In a magnet one shift for all transitions is crude, and those within an ion's own shell, which colour many such crystals, are missing. r²SCAN misplaces the f levels of Eu, so the transitions from or to them are unreliable."], "on_the_method": {"known_error": "Our tests don't cover a spectrum that fails its checks."}}, "run_times": {"this_property": ["HSE06 single point with band energies, 2 runs (16 atoms, 45 k-points, spin-polarised): 2.5 min (bands at 5 k-points) and 5.2 min (bands at 7 k-points) on 16 vCPUs.", "PBEsol+U single point (16 atoms, 18 k-points, spin-polarised): 17 s on 4 vCPUs (Intel Xeon).", "HSE06 single point (16 atoms, 45 k-points, spin-polarised): 3.4 min on 16 vCPUs (Intel Xeon).", "r²SCAN single point with independent-particle optics (16 atoms, 240 k-points, 148 bands, k·p interpolation between the k-points, spin-polarised): 54 s on 16 vCPUs (AMD EPYC).", "r²SCAN single point with independent-particle optics (16 atoms, 240 k-points, 1 k-point for the optics, 53 empty bands, spin-polarised): 60 s on 16 vCPUs (Intel Xeon).", "Together these used 3.5 vCPU-hours."]}}